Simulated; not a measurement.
{"material": "amorphous Hf₇₉Ta₁₆La₅ oxide", "family": "amorphous high-κ oxides", "design": {"base": "Hf", "second": "La", "second_percent": 5, "third": "Ta", "third_percent": 16, "fourth": null, "fourth_percent": 0, "nitrogen": 0}, "nominal_atomic_percent": {"Hf": 25.86, "La": 1.64, "O": 67.27, "Ta": 5.24}, "method": "The learned potential PET-MAD-S 1.6 cooled 6 melts of about 100 atoms (starting temperature 4400 to 4500 K) at 97 to 99 K/ps, with its pressure corrected to DFT's, to 45% of their starting temperature, and then to 300 K in a few ps. r²SCAN+rVV10 then relaxed each glass's atoms and volume at 0 K. Springs kept the hot anions from pairing. So fast a quench leaves more disorder than a real glass has, and the composition may really crystallise or unmix. VASP then calculated the cells in r²SCAN+rVV10 at one k-point, without spin. A cell counts as relaxed if no force is over 0.15 eV/Å. A learned potential proposes how the ions follow a strain or a field, and directions in which it slides are pinned. That can leave one cell's modulus a fifth too high. The moduli are Voigt's averages, an upper bound. Neighbours are counted within 1.32 times the cation's usual distance to its three nearest anions, and their means are over the cations. The mean bond length averages each kind of bond's median. The formation energy is from the elements' crystals and molecules, whose runs had their own cutoff and k-meshes, with no correction. The electrons' responses are plain r²SCAN's. The spectrum is of independent electrons on a finer mesh, with the empty bands raised by HSE06's shift. Tauc's line is fitted where α is 30,000 to 200,000 per cm, and no gap is given where it ends well below the cells' lowest transitions. The index is at 633 nm, from ε∞ in a finite field, with that spectrum's dispersion.", "check_against_measurements": {"summary": "Against measurements on dense films and bulk glasses of oxides and oxynitrides, this method's mean error, and its root-mean-square error in a change, were: density 1% low and 5% (45 cases); Young's modulus 18% low and 21% (29 cases); index 1% high and 3% (34 cases); dielectric constant κ 3% low and 37% (76 cases); Tauc gap 13% low and 23% (31 cases, and 1 with no value). Over amorphous materials of all sorts, they were 1% high and 2% for 50 bond lengths, and 1% high and 13% for 53 coordination numbers. No formation energy or thermal conductivity was compared.", "properties": {"density": {"bar": "met", "least_change_taken_as_resolved": "12%"}, "Young's modulus": {"bar": "missed, with an error in a change of 21% (23% among films), against a bar of 11% and 64% for predicting no change", "least_change_taken_as_resolved": "26%"}, "refractive index": {"bar": "missed, with an error in a change of 4.1% among films, against a bar of 3.5% and 19% for predicting no change", "least_change_taken_as_resolved": "7%"}, "dielectric constant κ": {"bar": "missed, with an error in a change of 37% (45% among films), against a bar of 15% and 90% for predicting no change", "least_change_taken_as_resolved": "57%"}, "Tauc gap": {"bar": "missed, with an error in a change of 23%, against a bar of 9% and 39% for predicting no change", "least_change_taken_as_resolved": "26%"}, "mean bond length": {"bar": "missed, with an error in a change of 2.7% among films, against a bar of 2% and 22% for predicting no change", "least_change_taken_as_resolved": "4%"}, "mean coordination number": {"bar": "missed, with an error in a change of 13% (15% among films), against a bar of 10% and 69% for predicting no change", "least_change_taken_as_resolved": "17%"}}}, "density_g_per_cm3": {"mean": 9.097, "standard_error": 0.074, "cells": 6}, "youngs_modulus_gpa": {"mean": 141.016, "standard_error": 6.436, "cells": 6}, "refractive_index": {"mean": 2.112, "standard_error": 0.009, "cells": 4}, "static_dielectric_constant": {"mean": 19.859, "standard_error": 0.833, "cells": 4}, "tauc_gap_ev": {"mean": 5.187, "standard_error": 0.052, "cells": 4}, "mean_coordination": {"mean": 6.381, "standard_error": 0.064, "cells": 6}, "mean_bond_length_angstrom": {"mean": 2.108, "standard_error": 0.007, "cells": 6}, "formation_energy_ev_per_atom": {"mean": -3.627, "standard_error": 0.007, "cells": 6}, "reuss_lower_bound_on_youngs_modulus_gpa": 129.552, "neighbours": {"Hf": {"O": {"number": 6.355, "median_distance_angstrom": 2.102}}, "La": {"O": {"number": 7.7, "median_distance_angstrom": 2.495}}, "O": {"Hf": {"number": 2.432, "median_distance_angstrom": 2.102}, "La": {"number": 0.19, "median_distance_angstrom": 2.495}, "Ta": {"number": 0.481, "median_distance_angstrom": 1.989}}, "Ta": {"O": {"number": 6.094, "median_distance_angstrom": 1.989}}}, "spectrum": {"note": "Near and below the gap it includes the defect states that so fast a quench leaves.", "photon_energy_ev": [4.2, 4.7, 5.2, 5.7, 6.2, 6.7, 7.2, 7.7, 8.2], "epsilon_2": [0.0, 0.0, 0.051, 0.459, 1.599, 2.971, 4.168, 4.954, 5.352]}, "notes_on_the_results": {"remarks": ["HSE06's highest filled and lowest empty levels at Γ, which may be a defect's, lie 5.12, 5.13, 4.86, 5.09 eV apart in the cells. It puts the six levels on each side of the gap 1.10 eV further apart, on average, than r²SCAN does.", "Tauc's line is fitted to the cells' mean r²SCAN spectrum of independent electrons, raised by that much, where α is 30,000 to 200,000 cm⁻¹. α first reaches 10,000 cm⁻¹ at 5.40 eV and 100,000 cm⁻¹ at 5.95 eV.", "The cells' own indices are 2.106, 2.125, 2.128, 2.089, and those cells' mean density is 9.147 g/cm³."]}, "run_times": ["melt and quench on the learned potential PET-MAD-S 1.6 (with VASP's single points, to correct its pressure), 6 runs (98 to 104 atoms): 5,066 to 7,711 s each on 4 vCPUs (AMD EPYC, Intel Xeon).", "r²SCAN+rVV10 relaxation in VASP, 6 runs (98 to 104 atoms): 325 to 2,796 s each on 16 vCPUs (AMD EPYC, Intel Xeon).", "r²SCAN response to a field in VASP, 4 runs (98 to 103 atoms): 1,797 to 2,887 s each on 16 vCPUs (AMD EPYC).", "r²SCAN+rVV10 force constants in VASP, 4 runs (98 to 103 atoms): 579 to 1,145 s each on 16 vCPUs (AMD EPYC, Intel Xeon).", "r²SCAN+rVV10 elastic constants in VASP, 6 runs (98 to 104 atoms): 930 to 1,733 s each on 16 vCPUs (AMD EPYC, Intel Xeon).", "HSE06 levels in VASP, 4 runs (98 to 103 atoms): 196 to 400 s each on 16 vCPUs (AMD EPYC, Intel Xeon).", "r²SCAN optical spectrum in VASP, 4 runs (98 to 103 atoms): 447 to 1,027 s each on 16 vCPUs (AMD EPYC, Intel Xeon)."]}